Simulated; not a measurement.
{"formula": "AgAlGe2O6", "space_group": "C2/c", "property": "point defect", "of": {"defect": "Ge vacancy"}, "method": {"name": "r²SCAN supercell at one k-point, searched from several starting structures in PBEsol, corrected for its size, and set against HSE06's band edges", "program": "VASP 6.6.1, with our DFT code for the band edges and the permittivity, and pydefect 0.10.1 for the correction"}, "notes": ["Charges from +2 to −4 were calculated, in a supercell of 80 atoms whose images lie 10.2 Å apart. There, at one mean-value k-point, away from Γ, VASP relaxed 48 defect structures with PBEsol, and then, with r²SCAN, the best at each charge that the defect held. A relaxation stops, often at its first step in the second functional, once it is predicted to gain under 4 meV more in the first or 8 meV in the second, and that gain is counted. One that runs out of steps may have up to 50 meV left. The size correction (after Kumagai and Oba) uses a static permittivity of 6.1 to 8.9 by axis.", "The remaining notes are on the crystal's structure and ground state.", "r²SCAN puts Cu's and Ag's filled d levels too high, so such a compound's gap is typically 0.8 to 1.5 eV too narrow, and can close."], "caution": "Some of these results are doubtful; see the notes after them.", "values": {"host_band_gap_eV": 3.24, "stable_charges": [1, 0, -2, -3], "further_charges_may_be_stable": true, "transition_levels": [{"charges": "+1/0", "above_valence_band_eV": 0.18, "below_conduction_band_eV": 3.06}, {"charges": "0/-2", "above_valence_band_eV": 1.03, "below_conduction_band_eV": 2.21}, {"charges": "-2/-3", "above_valence_band_eV": 2.21, "below_conduction_band_eV": 1.03}], "formation_energy_with_fermi_level_at_valence_band_top_eV": {"+1": 4.89, "0": 5.08, "-1": 6.59, "-2": 7.14, "-3": 9.35, "-4": 12.68}, "formation_energy_with_fermi_level_in_mid_gap_eV": 3.9, "growth_for_these_energies": {"chemical_potentials_from_elements_at_0_K_eV": {"Ge": -3.82}, "in_equilibrium_with": ["the phases into which the crystal would decompose, in its place", "elemental Ag", "solid GeO₂ from the Materials Project", "solid AgAlO₂ from the Materials Project", "solid Al₂GeO₅ (structure by analogy)"]}, "unpaired_electrons": {"+1": 1, "0": 0, "-2": 0, "-3": 1}, "capture_of_a_carrier": {"charge_before": 0, "captures": "electron", "zero_phonon_line_eV": 1.72, "relaxation_energy_eV": 0.82, "mean_phonon_energy_meV": 63, "huang_rhys_factor": null, "classical_barrier_to_nonradiative_capture_eV": 0.25, "emission_peak_if_radiative_eV": 0.9, "emission_width_at_300_K_eV": 0.58}}, "structure": {"cell": {"a": 9.997, "b": 10.932, "c": 5.432, "beta": 112.04}, "sites": [["Ag", "4e", 0, 0.0978, 0.25], ["Al", "4e", 0, 0.7855, 0.25], ["Ge", "8f", 0.1907, 0.417, 0.1875], ["O", "8f", 0.0928, 0.2894, 0.045], ["O", "8f", 0.1233, 0.1125, 0.6932], ["O", "8f", 0.1537, 0.4577, 0.4688]], "relaxed_in": "r²SCAN", "starting_structure": "a calculated one from the Alexandria database"}, "ground_state": {"method": "r²SCAN", "program": "our DFT code", "energy_above_hull_meV_per_atom": 75, "magnetic_order": "none"}, "notes_on_the_results": {"notes": ["Aligned by the mean electrostatic potential, HSE06's valence-band top lies 0.90 eV below r²SCAN's, and its conduction-band bottom 0.40 eV above r²SCAN's, whose gap is 1.94 eV with the supercell's settings. Unless it is said below, a deep level stays put while those edges move, so its depth changes by that edge's shift.", "The level (0/−2) takes more than one electron at once (negative U), and there the charge −1 lies 0.49 eV higher.", "At a charge of −3, with one unpaired electron and 62% of the atoms' spin on one Ag and one O, one Ag atom nearby moves 3.2 Å, into the empty site, and then has 3 O at 1.99 to 2.11 Å. At a charge of −2, one Ag atom nearby moves 3.5 Å, into the empty site, and then has 3 O at 1.94 to 2.05 Å. At a charge of 0, one Ag atom nearby moves 1.3 Å, and then has 4 O at 1.98 to 2.31 Å, and two O have formed a bond of 1.47 Å. At a charge of +1, with one unpaired electron and 77% of the atoms' spin on three O and one Ag, one O atom nearby moves 2.0 Å, into the empty site, and then has 2 O at 1.38 to 1.42 Å, while one other O atom moves 1.1 Å away from the site.", "By these energies the crystal can't form from O₂ at 1000 K and 1 bar (−1.10 eV for O), so, of the growths that its competing phases allow, the one that needs the least of that gas is taken, whether or not it is the best. These energies put the crystal 75 meV per atom above its competing phases of other formulas, so it is taken as level with them, which narrows the chemical potentials' range or fixes them.", "At a charge of 0 the defect can capture an electron from the conduction-band bottom, which frees 1.72 eV. The atoms then move, by 5.2 amu^½ Å in mass-weighted distance, and give 0.82 eV to phonons, so the emission peaks at 0.90 eV. Of that relaxation, 0.31 eV is the correction for the cell's size, mostly for the ions' polarisation beyond it. The motion and its forces are only those within the cell. By the forces that set off that motion, the phonons' mean energy is 63 meV, and so the Huang–Rhys factor is 13. That makes the band 0.54 eV wide at half its height in the cold, and 0.58 eV at 300 K. The two states' parabolas cross 0.25 eV up, which is the classical barrier to capture without light. Any error in HSE06's gap passes into these energies. This capture is at the level (0/−1), 1.52 eV above the valence-band top and 1.72 eV below the conduction-band bottom. That isn't among the levels above, since the state at a charge of −1 misses being stable by 0.49 eV where it comes nearest. In that state, with one unpaired electron and 75% of the atoms' spin on one Ag and two O, one Ag atom nearby moves 1.4 Å towards the site, and then has 3 O at 2.02 to 2.22 Å, and two O have formed a bond of 1.44 Å. Stiff modes rule the phonons' mean energy, and far softer ones the atoms' motion, so that Huang–Rhys factor can't be trusted. In our tests in GaN, this method's emission peaks were 0.15 to 0.9 eV too low.", "At a charge of +2 and −2 at least one starting structure didn't settle, or rearranged the whole cell, and is left out. At a charge of −2 or above, the vacancy's holes can bond the anions around it in many ways. So further starting structures brought those anions together, or moved one towards the empty site. The most promising new structures, if any, were also relaxed in r²SCAN, and count where it finds them clearly lower. A still lower one isn't ruled out.", "The closed shell at a charge of −4 didn't come out stable, but may be, since in r²SCAN the size correction and the valence-band top's move to HSE06's come to over two thirds of its level's height.", "With the Fermi level at the valence-band top, the formation energy is 6.51 eV at a charge of +2. By these runs that charge is never stable, and in a larger cell the defect may not keep it.", "With the Fermi level less than 0.12 eV below the conduction-band bottom its energy is below zero, so it would form until it had pushed the Fermi level back. No growth is in equilibrium with so unstable a crystal. Its own atoms' chemical potentials are on average 0.07 eV higher than those that are used, and one element's may be many times that, which would shift the formation energies, but not the levels.", "The size correction reaches 3.7 eV, so the energy at a charge of −3 and −4 is less sure. The level (+1/0) lies inside r²SCAN's own valence band, and would leave the gap if it moved with that edge to HSE06's. By this method, the last hole at a charge of +1 is bound hardly more deeply, if at all, than one that traps itself in the perfect crystal, which gains 0.72 eV with its self-interaction avoided. So it may belong or pass to the host, and that charge may not be stable. At a charge of −3 and −2 it has in effect become Ag on Ge's site beside a vacancy of Ag. No barrier to that change was calculated, so a plain vacancy may persist, with other levels. Only the nearest neighbours are listed, so longer bonds may be left out. HSE06 often makes so wide a gap too narrow, by a few tenths of an eV or, in the widest, by over 2 eV, so levels may lie further from one edge or both than is given, and one just inside the true gap may be missed. The edges' error also passes into the formation energies of charged states, and of those with a shallow or localised carrier."], "on_the_method": {"known_error": "This sort of defect wasn't checked systematically, but donors' levels deeper than 0.1 eV were 0.4 eV from measured ones on average, and anion vacancies' 0.6 eV; formation energies were 0.5 eV off for Schottky and Frenkel pairs, nearly all in halides, and a like calculation of neutral oxygen vacancies was 0.8 eV off."}}, "run_times": {"this_property": ["Our DFT code, r²SCAN single point (20 atoms, 36 k-points): 11 s on 4 vCPUs (AMD EPYC).", "Our DFT code, HSE06 single point with band energies (20 atoms, 36 k-points, bands at 1 k-point): 84 s on 16 vCPUs (AMD EPYC).", "Our DFT code, r²SCAN single point with band energies (20 atoms, 75 k-points, bands at 4 k-points): 15 s on 4 vCPUs (AMD EPYC).", "Our DFT code, r²SCAN DFPT Γ-point phonons, permittivity and Born charges with their ground state (20 atoms, 60 k-points, further k-points of its own for the field's response): 91 s on 16 vCPUs (AMD EPYC).", "pydefect, finite-size charge corrections, 42 runs: 2 to 3 s each on 4 vCPUs (AMD EPYC), summing to 97 s.", "Its runs, timed or not, include those on the perfect crystal, and any on an element, but not those behind its hull of competing phases."]}}